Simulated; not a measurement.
{"series": "F atoms in place of O in amorphous Ga–Zn oxide (Ga:Zn = 1:5)", "what_changes": "the site, named by the metals about the O that was taken out", "about": "These values are gathered from the members' own records, and the series may have further members that aren't given here. A pair of members is compared in the methods that have both. The methods disagree on it if two put it in opposite orders, each by more than any stated margin, and it's otherwise too close to tell if one is within that margin. Signs are counted likewise. A percentage is null where the mean size is within the margin. Agreement between methods doesn't show that they're right.", "quantities": [{"quantity": "the level (+1/−1) from the conduction edge, in eV", "methods_and_checks": ["Plane-wave PAW DFT in our DFT code, in periodic amorphous cells of about 72 metal atoms that a learned potential quenched and r²SCAN relaxed. r²SCAN found the structures, and the hybrids are single points there. DD-PBE0 has 1/ε∞ of exact exchange, and HISS is a double range-separated hybrid. Each site is an O that was chosen at random, apart from its cell's others. \"HSE06, relaxed\" is no single point, but has each structure converged again in HSE06. At each charge DFT relaxed starting structures about the site. Where a first round of those gave a form of the wanted sort, with an even number of electrons, a learned potential proposed more. The lowest form of that sort was taken, which needn't be the lowest in the cell. Where hops were searched, it then settled, step by step, into any lower minimum that it reaches with its charge kept, either over less than 0.2 eV or, if that minimum is no hop away, by a way no higher than its lowest hop. The film wasn't annealed about it. At +1 it's the ion F⁻ at the chosen O's site, or within 2.5 Å of it. At −1, r²SCAN searched for a form that traps two further electrons on metals, of which one lies within 4.2 Å of that site or of the ion. Where there is none, or the level (+1/−1) lies over the conduction edge, it's a shallow donor as far as this search shows, and any such trap is at most metastable. Its starts had the ion at or beside its site, so that form and level are for an ion that has had no time to diffuse away. Parting into a neutral vacancy and a distant ion is often lower, and is estimated apart, where both were calculated. That adds the vacancy's formation energy to that of the added ion that is its cell's lowest in r²SCAN, with no interaction or barrier. Charge 0 wasn't searched, since all three traps of one electron that we tested gave it to the band in a larger cell. A formation energy has the Fermi level at the same method's conduction edge, counts F from ½F₂ and O from ½O₂ at rest, and has Kumagai and Oba's correction for a charge's images. A level (q/q′) is the Fermi level at which those charges' lowest forms tie. Unless they say otherwise, levels are counted from the same method's conduction edge in the perfect cell, with its atoms at rest, so a positive one is in the band. The valence edge is that cell's highest filled level, and a level under it means that the holes would rather be in the band. Two charges' forms may lie at different places, and what is calculated from both then includes the energy of that move. A site that has no such form, as one that traps nothing, has no value. At 30 sites of ten such defects in three compositions, r²SCAN's search was repeated with up to twice the starts and other random shakes. Of their 55 forms, 51 kept their energy within 0.05 eV. The other four differed by 0.3 to 0.5 eV (20 to 35% of r²SCAN's mean gap), two each way, so a search can miss a lower form. The two that fell were among the five traps beside F or Cl, so the level (+1/−1) may well be too high, there by 0.15 eV. In cells four times as large, relaxed again in r²SCAN at the lower cutoff and with no new search, 55 formation energies moved by 0.13 eV, and 39 levels by 0.12 (root mean squares; both about 9% of that gap). Those of charged added O, of two holes and of two trapped electrons moved by up to 0.5. At the same structures, 16 r²SCAN levels differed in VASP by 0.04 eV, and 47 formation energies by 0.08 (root mean squares; 3 and 6% of that gap). From each method's conduction edge, 27 two-electron levels of added O, and of N, F or Cl in an O's place, lay on average 0.60 eV higher in r²SCAN than in the RPA with G₀W₀'s edge, and 0.42 higher in HSE06 (20 and 14% of G₀W₀'s gap). DD-PBE0's and HISS's differed from the RPA's by 2 and 4% of it (root mean squares). No energy or level of this defect in an amorphous film was compared with a measurement, so those and their trends with composition are unchecked. In crystals, the enthalpies of making ZnF₂ and GaF₃ from their metals' oxides and F₂, with O₂ given off, were compared with measured ones, at 298 K and with r²SCAN's harmonic modes. HSE06's were 2.5% off (0.05 eV for each F; a root mean square), within our bar of 0.2 eV, r²SCAN's and DD-PBE0's 3%, and HISS's 6%. In crystalline In₂O₃ and ZnO, r²SCAN's search found no form that traps further electrons. That agrees with measured films of In₂O₃ and (Mg,Zn)O, in which F is a shallow donor, though most of their F gives no carrier. HSE06's gap of amorphous InGaZnO₄ is 21% under measured ones, and DD-PBE0's and HISS's are 8 to 9% over."], "members": [{"member": "cell 1, site 76 (Zn4)", "note": "Its charges' forms lie 3.4 Å apart.", "r²SCAN": 0.4, "HSE06": 0.17, "DD-PBE0": -0.28, "HISS": -0.16, "HSE06, relaxed": 0.15}, {"member": "cell 1, site 86 (Ga2Zn)", "note": "Its charges' forms lie 2.7 Å apart. A form of it settled lower while its hops were searched.", "r²SCAN": 0.88, "HSE06": 0.63, "DD-PBE0": 0.18, "HISS": 0.28, "HSE06, relaxed": 0.62}, {"member": "cell 2, site 108 (Zn4)", "note": "A form of it settled lower while its hops were searched. One of its forms is shallow in r²SCAN.", "HSE06": 0.36, "DD-PBE0": -0.05, "HISS": 0.12, "HSE06, relaxed": 0.35}, {"member": "cell 2, site 142 (Zn4)", "r²SCAN": 0.34, "HSE06": 0.12, "DD-PBE0": -0.3, "HISS": -0.11, "HSE06, relaxed": 0.11}, {"member": "cell 3, site 119 (GaZn2)", "note": "Its charges' forms lie 2.2 Å apart.", "r²SCAN": 1.0, "HSE06": 0.78, "DD-PBE0": 0.36, "HSE06, relaxed": 0.76}, {"member": "cell 3, site 84 (Ga2Zn)", "note": "Its charges' forms lie 3.1 Å apart.", "r²SCAN": 0.42, "HSE06": 0.16, "DD-PBE0": -0.28, "HISS": -0.1}, {"member": "cell 4, site 130 (GaZn3)", "note": "Its charges' forms lie 2.7 Å apart.", "r²SCAN": 0.38, "HSE06": 0.11, "DD-PBE0": -0.32, "HISS": -0.15, "HSE06, relaxed": 0.07}, {"member": "cell 4, site 141 (GaZn2)", "note": "Its charges' forms lie 3.1 Å apart. One of its forms is shallow in r²SCAN.", "HSE06": 0.3, "DD-PBE0": -0.12, "HISS": 0.1, "HSE06, relaxed": 0.27}, {"member": "cell 5, site 116 (GaZn3)", "note": "Its charges' forms lie 2.6 Å apart. A form of it settled lower while its hops were searched.", "r²SCAN": 0.88, "HSE06": 0.64, "DD-PBE0": 0.19, "HISS": 0.35, "HSE06, relaxed": 0.63}, {"member": "cell 5, site 117 (Zn4)", "r²SCAN": 0.56, "HSE06": 0.33, "DD-PBE0": -0.11, "HISS": 0.03, "HSE06, relaxed": 0.32}, {"member": "cell 6, site 100 (GaZn3)", "note": "Its charges' forms lie 2.8 Å apart.", "r²SCAN": 0.78, "DD-PBE0": 0.12, "HISS": 0.28, "HSE06, relaxed": 0.54}, {"member": "cell 6, site 91 (GaZn2)", "note": "One of its forms is shallow in r²SCAN.", "HSE06": 0.89, "DD-PBE0": 0.49, "HSE06, relaxed": 0.87}, {"member": "cell 7, site 131 (GaZn3)", "note": "Its charges' forms lie 2.1 Å apart.", "r²SCAN": 0.46, "HSE06": 0.25, "DD-PBE0": -0.18, "HISS": -0.01, "HSE06, relaxed": 0.23}, {"member": "cell 7, site 147 (Zn4)", "note": "Its charges' forms lie 2.2 Å apart. One of its forms is shallow in r²SCAN.", "HSE06": 0.54, "DD-PBE0": 0.11, "HISS": 0.3, "HSE06, relaxed": 0.51}]}, {"quantity": "the formation energy at charge +1, in eV"}, {"quantity": "the formation energy at charge −1, in eV"}, {"quantity": "the Fermi level at which the ion at charge +1 would take two electrons and part into a neutral vacancy and a distant ion, from the conduction edge, in eV"}, {"quantity": "the energy of filling the same site's vacancy from ½F₂, from charge 0 to +1, with electrons at the conduction edge, in eV"}, {"quantity": "the energy of filling the same site's vacancy from ½F₂, from charge +2 to +1, with electrons at the conduction edge, in eV"}, {"quantity": "the barrier of the lowest hop found at charge +1 (F moves to another place), in eV"}]}